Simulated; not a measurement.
{"material": "Pnma CsPbBr₃(010) on Fd-3m Co₃O₄(100)", "family": "junctions of semiconductors and insulators", "design": {"substrate": "Co3O4", "film": "CsPbBr3", "fit": 1}, "method": "One abrupt interface between two stoichiometric slabs in vacuum, at 0 K, with the film strained to the substrate. Indices are on the axes of each space group's standard setting. Each crystal was relaxed beforehand in r²SCAN+rVV10 in VASP. The learned potential PET-MAD ranked its faces and endings, and with D3 chose the arrangement, and but for magnetic metals and some other magnets set the film's thinning and inner displacements and each slab's far face, which DFT holds as they are. r²SCAN+rVV10 in our DFT code (PAW, 480 eV, dipole correction) relaxed up to 6 Å on each side of the interface, and the same atoms of each slab alone, for up to three pairs of endings. The values are those of the pair with the highest work of separation less the cost of its two cuts, which is the potential's less what the bare slabs gain in DFT. Band edges are those of the unstrained bulk crystals in HSE06, plus any spin–orbit shift, lined up by the atoms' potentials in each slab's middle, and followed to the interface along any field there. The spin–orbit shifts of CsPbBr₃ are HSE06's own, on that build. They're how far the whole zone's edges move, against the mean potential, when the coupling is turned on.", "check_against_measurements": {"summary": "The valence offsets were compared with published measurements on 103 pairs, whatever face was measured, and the conduction offsets on 40, many of them derived from measured gaps. They were 0.91 and 0.93 eV off (root mean square). Half of the valence offsets were within 0.38 eV, but 19 missed by over 1 eV, and the worst by 3.9 eV. Sorted afterwards, those with a face that is said to be made neutral by a partly filled plane, or with a warning of a field, did no better than predicting no change, and those with a gap of over 6 eV were about 1.2 eV off. The work and the dipole are unchecked. About a fifth of the library was added after this comparison: most of its magnets, ordered alloys and semimetals, every crystal of over 24 atoms, and those with Pr, Nd or a noble gas.", "properties": {"valence offset": {"bar": "missed, with a mean error in a change of 0.92 eV, against a bar of 0.35 and 1.76 for predicting no change", "least_change_taken_as_resolved": "0.95 eV"}, "conduction offset": {"bar": "missed, with a mean error in a change of 0.70 eV, against a bar of 0.35 and 1.42 for predicting no change", "least_change_taken_as_resolved": "0.95 eV"}}}, "known_limit": "Our DFT code often warns that a k-mesh, which is shifted off Γ, lacks the crystal's symmetry. For 107 bulk crystals with that warning, the HSE06 gaps were within 0.1 eV of VASP's. Its effect on the slabs is untested.", "warnings": ["HSE06 can miss a magnet's gap by over 1 eV. It makes those of iron(III)'s and chromium(III)'s oxides too wide, and those of manganese(II)'s compounds too narrow.", "Nothing tests how far the two crystals would react in time, or whether this interface could be grown. Other faces, endings or oxygen contents can give very different values."], "caution": "Some of these results are doubtful; see the notes after them.", "substrate": {"formula": "Co3O4", "space_group": "Fd-3m", "lattice_lengths_A": [8.024, 8.024, 8.024], "face": "(100)", "cells_in_the_ending": 1, "outer_planes_before_relaxing": "CoO₂, Co at 1.1 Å, Co₂O₄ at 2.1 Å (the cut goes through a plane of Co₂O₄, and leaves it partly filled, with CoO₂)", "on_the_relaxed_bare_face": "each element's outermost atom lies at a depth of 0.0 Å for O and 0.3 Å for Co", "space_group_note": "The group is that without the spins. The cell was relaxed in a magnetic order of lower symmetry.", "hse06_gap_eV": 3.2, "r2scan_rvv10_gap_without_spin_orbit_coupling_eV": 1.04, "spin_orbit_coupling_included": false, "bare_ionisation_energy_eV": 7.32, "bare_electron_affinity_eV": 4.12}, "film": {"formula": "CsPbBr3", "space_group": "Pnma", "lattice_lengths_A": [8.429, 11.757, 7.938], "face": "(010)", "cells_in_the_ending": 1, "outer_planes_before_relaxing": "Br₂, Pb₂ at 0.4 Å, Br₂ at 0.8 Å", "on_the_relaxed_bare_face": "each element's outermost atom lies at a depth of 0.0 Å for Br, 0.3 Å for Pb and 3.2 Å for Cs", "note": "The lattice lengths are the unstrained crystal's, and the bare levels the strained film's.", "hse06_gap_eV": 1.47, "r2scan_rvv10_gap_without_spin_orbit_coupling_eV": 2.33, "spin_orbit_coupling_included": true, "bare_ionisation_energy_eV": 5.95, "bare_electron_affinity_eV": 4.47}, "fit": "1 cell of CsPbBr₃(010) on 2 of Co₃O₄(100), with [001] along [001], in 64.4 Å² and 194 atoms; the film is strained by +1.1% and −4.8% in the plane and +1.2% along its normal", "values": {"valence_offset_eV": null, "conduction_offset_eV": null, "work_of_separation_J_per_m2": null, "shortest_distance_across_A": null, "interface_dipole_eV": null, "alignment": null}, "standard_errors": {}, "definitions": {"valence_offset_eV": "The film's valence edge less the substrate's.", "conduction_offset_eV": "The film's conduction edge less the substrate's.", "work_of_separation_J_per_m2": "The energy to part the interface into two relaxed slabs, with the film still strained.", "shortest_distance_across_A": "The shortest distance between an atom of the substrate and one of the film.", "interface_dipole_eV": "How far joining raises the film's levels against the substrate's, from where a common vacuum level puts them."}, "search": ["Co₃O₄ ends, before relaxing and in one cell of its face, in CoO₂, Co at 1.1 Å, Co₂O₄ at 2.1 Å (the cut goes through a plane of Co₂O₄, and leaves it partly filled, with CoO₂)", "CsPbBr₃ ends, before relaxing and in one cell of its face, in Br₂, Pb₂ at 0.4 Å, Br₂ at 0.8 Å", "the potential has no spin, and was given Ni in place of Co", "in the search, magnetic Co₃O₄ kept its bulk's structure throughout"], "other_endings": null, "bonding": null, "magnetism": ["bulk Co₃O₄ is antiferromagnetic, with 2.5 µB on Co, which came lowest from 2 collinear starts in VASP's r²SCAN before it was relaxed, by 16 meV for each magnetic atom; longer and non-collinear orders weren't tried, and the real crystal's may differ", "in our DFT code's spheres, which differ from VASP's, its magnetic atoms nearest the interface have 2.2 µB on Co, against 2.3 µB on Co at the bare face; inside the slab they have 2.3 µB on Co", "Co₃O₄'s cells are counted as magnetic ones, and its slab's moments needn't cancel", "with spins started as in the bulk, the joined cell has −2.0 µB, and its parts −6.0"], "moments_of_the_structures_atoms_bohr_magnetons": [-0.51, 0.7, 0.01, -2.51, 0.11, -0.02, -0.04, -0.02, -0.08, -0.07, 2.3, -0.06, -0.06, -0.0, -0.0, 0.04, 0.04, -2.34, 0.05, 0.05, -0.0, -0.0, -0.05, -0.05, 2.33, -0.05, -0.05, -0.0, -0.0, 0.05, 0.05, -2.33, 0.05, 0.05, 0.0, -0.0, -0.05, -0.05, 2.33, -0.05, -0.05, 0.0, -0.0, 0.05, 0.05, -2.33, 0.05, 0.05, 0.0, 0.0, -0.05, -0.05, 2.33, -0.05, -0.05, 0.0, -0.0, 0.05, 0.05, -2.32, 0.05, 0.05, -0.01, -0.0, -0.07, -0.04, 2.32, -0.05, -0.05, 0.04, -0.08, 0.03, 0.15, -2.21, 0.17, 1.4, 0.06, -0.51, 0.7, 0.01, -2.51, 0.11, -0.02, -0.04, -0.02, -0.08, -0.07, 2.3, -0.06, -0.06, -0.0, -0.0, 0.04, 0.04, -2.34, 0.05, 0.05, -0.0, -0.0, -0.05, -0.05, 2.33, -0.05, -0.05, -0.0, -0.0, 0.05, 0.05, -2.33, 0.05, 0.05, 0.0, -0.0, -0.05, -0.05, 2.33, -0.05, -0.05, 0.0, -0.0, 0.05, 0.05, -2.33, 0.05, 0.05, 0.0, 0.0, -0.05, -0.05, 2.33, -0.05, -0.05, 0.0, -0.0, 0.05, 0.05, -2.32, 0.05, 0.05, -0.01, 0.0, -0.07, -0.04, 2.32, -0.04, -0.05, 0.04, -0.08, 0.04, 0.15, -2.21, 0.15, 1.43, 0.08, 0.0, 0.0, 0.0, 0.0, 0.0, 0.0, 0.0, 0.0, 0.0, 0.0, -0.0, -0.0, 0.0, 0.0, 0.0, 0.0, 0.0, 0.0, 0.0, 0.0, -0.0, -0.0, -0.0, 0.0, 0.0, 0.0, -0.0, 0.0, 0.0, 0.0, -0.0, -0.0, -0.0, -0.0, 0.0, -0.01, 0.0, 0.0, -0.0, -0.01], "structure": {"cell_A": [[5.674, 5.674, 0.0], [-5.674, 5.674, 0.0], [0.0, 0.0, 60.48]], "symbols": "O Co O Co O O Co Co O O Co O O Co Co O O Co O O Co Co O O Co O O Co Co O O Co O O Co Co O O Co O O Co Co O O Co O O Co Co O O Co O O Co Co O O Co O O Co Co O O Co O O Co Co O O Co O Co O O Co O Co O O Co Co O O Co O O Co Co O O Co O O Co Co O O Co O O Co Co O O Co O O Co Co O O Co O O Co Co O O Co O O Co Co O O Co O O Co Co O O Co O O Co Co O O Co O O Co Co O O Co O Co O Cs Cs Br Br Br Br Pb Pb Br Br Cs Cs Br Br Br Br Pb Pb Br Br Cs Cs Br Br Br Br Pb Pb Br Br Cs Cs Br Br Br Br Pb Pb Br Br", "substrate_atoms": 154, "positions_from_the_learned_potential_A": [[4.11, 5.67, 7.75], [-2.84, 7.09, 7.85], [1.56, 2.84, 7.95], [-0.0, 5.67, 8.85], [2.84, 4.11, 9.75], [-2.84, 7.24, 9.75], [1.42, 2.84, 9.86], [-1.42, 8.51, 9.86], [-0.0, 1.56, 9.96], [-0.0, 4.11, 9.96], [2.84, 5.67, 10.86], [-1.27, 8.51, 11.76], [1.27, 2.84, 11.76], [0.0, 4.26, 11.86], [-0.0, 7.09, 11.86], [1.27, 5.67, 11.96], [4.4, 5.67, 11.96], [2.84, 2.84, 12.86], [0.0, 1.27, 13.76], [0.0, 4.4, 13.76], [-1.42, 5.67, 13.87], [-4.26, 5.67, 13.87], [2.84, 4.4, 13.97], [-2.84, 6.95, 13.97], [0.0, 2.84, 14.87], [-4.11, 5.67, 15.77], [-1.56, 5.67, 15.77], [-2.84, 7.09, 15.87], [2.84, 4.26, 15.87], [-1.56, 8.51, 15.98], [1.56, 2.84, 15.98], [-0.0, 5.67, 16.88], [2.84, 4.11, 17.78], [-2.84, 7.24, 17.78], [1.42, 2.84, 17.88], [-1.42, 8.51, 17.88], [0.0, 1.56, 17.98], [0.0, 4.11, 17.98], [-2.84, 5.67, 18.88], [-1.27, 8.51, 19.78], [1.27, 2.84, 19.78], [-0.0, 4.26, 19.89], [-0.0, 1.42, 19.89], [-4.4, 5.67, 19.99], [-1.27, 5.67, 19.99], [2.84, 2.84, 20.89], [0.0, 1.27, 21.79], [0.0, 4.4, 21.79], [-1.42, 5.67, 21.89], [-4.26, 5.67, 21.89], [2.84, 4.4, 21.99], [-2.84, 6.95, 21.99], [0.0, 2.84, 22.89], [-4.11, 5.67, 23.79], [4.11, 5.67, 23.79], [-2.84, 7.09, 23.9], [2.84, 4.26, 23.9], [-1.56, 8.51, 24.0], [1.56, 2.84, 24.0], [0.0, 0.0, 24.9], [2.84, 4.11, 25.8], [-2.84, 7.24, 25.8], [1.42, 2.84, 25.9], [-1.42, 8.51, 25.9], [0.0, 1.56, 26.01], [0.0, 4.11, 26.01], [2.84, 5.67, 26.91], [-1.27, 8.51, 27.81], [1.27, 2.84, 27.81], [-0.0, 4.26, 27.91], [0.0, 1.42, 27.91], [1.27, 5.67, 28.01], [4.4, 5.67, 28.01], [2.84, 2.84, 28.91], [0.0, 4.4, 29.81], [1.42, 5.67, 29.91], [-2.84, 6.95, 30.02], [-1.56, 5.67, 7.75], [2.84, 7.09, 7.85], [1.56, 8.51, 7.95], [-0.0, 11.35, 8.85], [-2.84, 4.11, 9.75], [2.84, 7.24, 9.75], [1.42, 8.51, 9.86], [-1.42, 2.84, 9.86], [-0.0, 7.24, 9.96], [-0.0, 9.78, 9.96], [-2.84, 5.67, 10.86], [-1.27, 2.84, 11.76], [1.27, 8.51, 11.76], [0.0, 9.93, 11.86], [-0.0, 1.42, 11.86], [-4.4, 5.67, 11.96], [-1.27, 5.67, 11.96], [2.84, 8.51, 12.86], [0.0, 6.95, 13.76], [0.0, 10.08, 13.76], [4.26, 5.67, 13.87], [1.42, 5.67, 13.87], [-2.84, 4.4, 13.97], [2.84, 6.95, 13.97], [0.0, 8.51, 14.87], [1.56, 5.67, 15.77], [4.11, 5.67, 15.77], [2.84, 7.09, 15.87], [-2.84, 4.26, 15.87], [-1.56, 2.84, 15.98], [1.56, 8.51, 15.98], [5.67, 5.67, 16.88], [-2.84, 4.11, 17.78], [2.84, 7.24, 17.78], [1.42, 8.51, 17.88], [-1.42, 2.84, 17.88], [0.0, 7.24, 17.98], [0.0, 9.78, 17.98], [2.84, 5.67, 18.88], [-1.27, 2.84, 19.78], [1.27, 8.51, 19.78], [-0.0, 9.93, 19.89], [-0.0, 7.09, 19.89], [1.27, 5.67, 19.99], [4.4, 5.67, 19.99], [2.84, 8.51, 20.89], [0.0, 6.95, 21.79], [0.0, 10.08, 21.79], [4.26, 5.67, 21.89], [1.42, 5.67, 21.89], [-2.84, 4.4, 21.99], [2.84, 6.95, 21.99], [0.0, 8.51, 22.89], [1.56, 5.67, 23.79], [-1.56, 5.67, 23.79], [2.84, 7.09, 23.9], [-2.84, 4.26, 23.9], [-1.56, 2.84, 24.0], [1.56, 8.51, 24.0], [0.0, 5.67, 24.9], [-2.84, 4.11, 25.8], [2.84, 7.24, 25.8], [1.42, 8.51, 25.9], [-1.42, 2.84, 25.9], [0.0, 7.24, 26.01], [0.0, 9.78, 26.01], [-2.84, 5.67, 26.91], [-1.27, 2.84, 27.81], [1.27, 8.51, 27.81], [0.0, 9.93, 27.91], [-0.0, 7.09, 27.91], [-4.4, 5.67, 28.01], [-1.27, 5.67, 28.01], [2.84, 8.51, 28.91], [0.0, 10.08, 29.81], [-4.26, 5.67, 29.91], [2.84, 6.95, 30.02], [1.08, 3.2, 52.53], [1.06, 8.86, 52.54], [-1.26, 5.99, 52.73], [3.95, 5.54, 52.73], [-4.28, 6.43, 50.08], [-2.17, 2.87, 50.08], [-1.43, 5.72, 49.78], [4.22, 5.71, 49.78], [1.4, 4.94, 49.36], [-0.67, 8.54, 49.36], [1.88, 2.58, 46.72], [1.68, 8.06, 46.72], [-1.76, 5.3, 46.72], [4.65, 6.0, 46.72], [-0.73, 8.52, 44.15], [1.41, 4.99, 44.15], [4.25, 5.68, 43.75], [-1.43, 5.68, 43.75], [-2.12, 2.84, 43.35], [-4.26, 6.38, 43.34], [0.94, 3.12, 40.77], [1.14, 8.99, 40.77], [-1.09, 6.06, 40.77], [3.84, 5.37, 40.77], [-4.25, 6.39, 38.2], [-2.13, 2.84, 38.2], [-1.43, 5.68, 37.8], [4.25, 5.68, 37.8], [1.41, 4.99, 37.39], [-0.73, 8.52, 37.4], [1.63, 2.6, 34.74], [1.66, 8.26, 34.75], [-1.66, 5.45, 34.94], [4.48, 5.86, 34.93], [-1.19, 8.49, 32.5], [1.54, 5.41, 32.24], [4.34, 5.75, 31.34], [-1.34, 5.77, 31.34], [-1.19, 2.84, 32.32], [-4.14, 5.41, 32.22]], "relaxed_positions_A": [[4.11, 5.67, 7.75], [-2.84, 7.09, 7.85], [1.56, 2.84, 7.95], [0.0, 5.67, 8.85], [2.84, 4.11, 9.75], [-2.84, 7.24, 9.75], [1.42, 2.84, 9.86], [-1.42, 8.51, 9.86], [0.0, 1.56, 9.96], [0.0, 4.11, 9.96], [2.84, 5.67, 10.86], [-1.27, 8.51, 11.76], [1.27, 2.84, 11.76], [0.0, 4.26, 11.86], [0.0, 7.09, 11.86], [1.27, 5.67, 11.96], [4.4, 5.67, 11.96], [2.84, 2.84, 12.86], [0.0, 1.27, 13.76], [0.0, 4.4, 13.76], [-1.42, 5.67, 13.87], [-4.26, 5.67, 13.87], [2.84, 4.4, 13.97], [-2.84, 6.95, 13.97], [0.0, 2.84, 14.87], [-4.11, 5.67, 15.77], [-1.56, 5.67, 15.77], [-2.84, 7.09, 15.87], [2.84, 4.26, 15.87], [-1.56, 8.51, 15.98], [1.56, 2.84, 15.98], [0.0, 5.67, 16.88], [2.84, 4.11, 17.78], [-2.84, 7.24, 17.78], [1.42, 2.84, 17.88], [-1.42, 8.51, 17.88], [0.0, 1.56, 17.98], [0.0, 4.11, 17.98], [-2.84, 5.67, 18.88], [-1.27, 8.51, 19.78], [1.27, 2.84, 19.78], [0.0, 4.26, 19.89], [0.0, 1.42, 19.89], [-4.4, 5.67, 19.99], [-1.27, 5.67, 19.99], [2.84, 2.84, 20.89], [0.0, 1.27, 21.79], [0.0, 4.4, 21.79], [-1.42, 5.67, 21.89], [-4.26, 5.67, 21.89], [2.84, 4.4, 21.99], [-2.84, 6.95, 21.99], [0.0, 2.84, 22.89], [-4.11, 5.67, 23.79], [4.11, 5.67, 23.79], [-2.84, 7.09, 23.9], [2.84, 4.26, 23.9], [-1.56, 8.51, 24.0], [1.56, 2.84, 24.0], [-0.0, -0.02, 24.9], [2.84, 4.1, 25.8], [-2.84, 7.23, 25.8], [1.42, 2.83, 25.9], [-1.42, 8.51, 25.9], [0.0, 1.58, 25.97], [-0.0, 4.1, 25.99], [2.9, 5.67, 26.93], [-1.27, 8.51, 27.84], [1.28, 2.84, 27.8], [0.01, 4.27, 27.92], [0.0, 1.39, 27.85], [1.28, 5.69, 27.99], [4.48, 5.69, 27.93], [2.83, 2.64, 28.88], [0.23, 4.37, 29.74], [1.44, 5.6, 29.86], [-3.0, 6.84, 29.91], [-1.56, 5.67, 7.75], [2.84, 7.09, 7.85], [1.56, 8.51, 7.95], [0.0, 11.35, 8.85], [-2.84, 4.11, 9.75], [2.84, 7.24, 9.75], [1.42, 8.51, 9.86], [-1.42, 2.84, 9.86], [0.0, 7.24, 9.96], [0.0, 9.78, 9.96], [-2.84, 5.67, 10.86], [-1.27, 2.84, 11.76], [1.27, 8.51, 11.76], [0.0, 9.93, 11.86], [0.0, 1.42, 11.86], [-4.4, 5.67, 11.96], [-1.27, 5.67, 11.96], [2.84, 8.51, 12.86], [0.0, 6.95, 13.76], [0.0, 10.08, 13.76], [4.26, 5.67, 13.87], [1.42, 5.67, 13.87], [-2.84, 4.4, 13.97], [2.84, 6.95, 13.97], [0.0, 8.51, 14.87], [1.56, 5.67, 15.77], [4.11, 5.67, 15.77], [2.84, 7.09, 15.87], [-2.84, 4.26, 15.87], [-1.56, 2.84, 15.98], [1.56, 8.51, 15.98], [5.67, 5.67, 16.88], [-2.84, 4.11, 17.78], [2.84, 7.24, 17.78], [1.42, 8.51, 17.88], [-1.42, 2.84, 17.88], [0.0, 7.24, 17.98], [0.0, 9.78, 17.98], [2.84, 5.67, 18.88], [-1.27, 2.84, 19.78], [1.27, 8.51, 19.78], [0.0, 9.93, 19.89], [0.0, 7.09, 19.89], [1.27, 5.67, 19.99], [4.4, 5.67, 19.99], [2.84, 8.51, 20.89], [0.0, 6.95, 21.79], [0.0, 10.08, 21.79], [4.26, 5.67, 21.89], [1.42, 5.67, 21.89], [-2.84, 4.4, 21.99], [2.84, 6.95, 21.99], [0.0, 8.51, 22.89], [1.56, 5.67, 23.79], [-1.56, 5.67, 23.79], [2.84, 7.09, 23.9], [-2.84, 4.26, 23.9], [-1.56, 2.84, 24.0], [1.56, 8.51, 24.0], [-0.0, 5.66, 24.9], [-2.84, 4.11, 25.8], [2.84, 7.24, 25.8], [1.42, 8.51, 25.9], [-1.42, 2.84, 25.9], [0.01, 7.25, 25.98], [-0.0, 9.77, 26.0], [-2.77, 5.67, 26.93], [-1.27, 2.84, 27.83], [1.28, 8.51, 27.81], [0.0, 9.95, 27.92], [0.01, 7.07, 27.86], [-4.39, 5.7, 27.98], [-1.19, 5.69, 27.94], [2.84, 8.28, 28.89], [0.2, 10.07, 29.74], [-4.23, 5.61, 29.85], [2.69, 6.8, 29.91], [1.05, 3.19, 52.43], [1.03, 8.84, 52.43], [-1.29, 5.97, 52.62], [3.92, 5.52, 52.62], [-4.3, 6.42, 49.97], [-2.2, 2.86, 49.97], [-1.46, 5.71, 49.67], [4.19, 5.69, 49.67], [1.37, 4.93, 49.25], [-0.7, 8.53, 49.26], [1.85, 2.57, 46.61], [1.65, 8.04, 46.61], [-1.79, 5.29, 46.61], [4.62, 5.99, 46.61], [-0.76, 8.51, 44.04], [1.38, 4.98, 44.04], [4.22, 5.67, 43.64], [-1.46, 5.67, 43.64], [-2.15, 2.83, 43.24], [-4.29, 6.37, 43.23], [0.91, 3.1, 40.66], [1.11, 8.97, 40.66], [-1.12, 6.05, 40.66], [3.82, 5.35, 40.66], [-4.28, 6.38, 38.09], [-2.15, 2.83, 38.09], [-1.46, 5.67, 37.69], [4.22, 5.67, 37.69], [1.38, 4.98, 37.28], [-0.76, 8.51, 37.29], [1.59, 2.54, 34.73], [1.66, 8.21, 34.73], [-1.61, 5.41, 34.71], [4.46, 5.77, 34.69], [-1.25, 8.4, 32.38], [1.49, 5.35, 32.27], [4.32, 5.6, 31.5], [-1.35, 5.67, 31.48], [-1.26, 2.74, 32.1], [-4.17, 5.34, 32.22]], "largest_force_eV_per_A": 0.154}, "notes_on_the_results": {"warnings": ["Alone, the slab of Co₃O₄ has states deep in its gap, as a face that isn't fully reconstructed does. Its bare levels, the dipole and the work may therefore be far from a real surface's, and so may the line-up where the crystals hardly bond.", "The joined cell has rearranged, moving an atom of Br in CsPbBr₃ by 1.4 Å, and another search could end elsewhere.", "The calculated cell of CsPbBr₃ differs in shape from its measured one by over 5%, so the fit and the strains may not be the real crystal's.", "Relaxation hadn't settled in the joined cell (0.15 eV/Å).", "The comparison with measurements had no search of the whole zone, and took every spin–orbit shift from r²SCAN, so it doesn't test how the edges of CsPbBr₃ are found here."], "why_null": "Values of valence_offset_eV, conduction_offset_eV, work_of_separation_J_per_m2, shortest_distance_across_A, interface_dipole_eV, alignment, other_endings and bonding that aren't known to be sound are left out."}, "run_times": ["structure search with the learned potential PET-MAD and D3 (194 atoms): 328 s on 16 vCPUs (AMD EPYC).", "r²SCAN+rVV10 potentials and edges of a bulk crystal in our DFT code, 2 runs (14 to 20 atoms): 8 to 15 s each on 16 vCPUs (AMD EPYC).", "HSE06 band edges of a bulk crystal in our DFT code (14 atoms): 31 s on 16 vCPUs (AMD EPYC).", "HSE06 band edges of a bulk crystal in our DFT code (20 atoms): 24 s on 60 vCPUs (AMD EPYC).", "r²SCAN+rVV10 relaxation of a slab in our DFT code, 9 runs (40 to 194 atoms): 23 to 4,617 s each on 16 vCPUs (AMD EPYC, Intel Xeon).", "r²SCAN+rVV10 single point of a slab in our DFT code, 5 runs (40 to 194 atoms): 17 to 961 s each on 16 vCPUs (AMD EPYC, Intel Xeon).", "HSE06 band edges of Co₃O₄, at listed points and over the zone, in our DFT code (14 atoms): 63 s on 16 vCPUs (AMD EPYC).", "HSE06 band edges of CsPbBr₃, at listed points and over the zone, in our DFT code (20 atoms): 19 s on 16 vCPUs (AMD EPYC).", "HSE06 band edges of CsPbBr₃ over the zone, without and with spin–orbit coupling, each started from r²SCAN, in our DFT code (20 atoms): 194 s on 16 vCPUs (Intel Xeon)."]}